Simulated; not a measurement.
{"step": "Ni(CH2CHCH2)(Cp)* → Ni(Cp)* + CH2CHCH2*", "covered_by": "C2H5*, 4 in the cell, or 4.3 a nm²", "abbreviations": {"Cp": "cyclopentadienyl, C5H5"}, "face": "NiAl(110)", "about": "Part of a network of reactions for the thermal atomic layer deposition of NiAl on itself. The slab was cut from the crystal at rev-vdW-DF2's lattice (a = 2.881 Å), and is 6.2 Å thick, with its lowest 50% of atoms held and Al and Ni outermost. In rev-vdW-DF2 it had the lowest surface energy of 8 endings of 5 low-index faces that aren't polar, each in its smallest cell, at chemical potentials midway between those of the film's equilibria with its two neighbouring solids. In rev-vdW-DF2's tests of this slab with Cl, CO and an adatom, a finer k-mesh than the energies' moved an energy of adsorption by up to 0.02 eV (1.2%), a wider cell (where the site was the same) by 0.01 eV (1.1%), and more held layers by 0.04 eV (2.9%), where the percentages are of those energies' mean size.", "method": "Plane-wave PAW DFT in our DFT code. rev-vdW-DF2 made the structures and vibrations, from starts that learned potentials proposed, and r²SCAN+rVV10, optB88-vdW and RPBE are single points on those structures. optB88-vdW is close kin to rev-vdW-DF2, so their agreement shows little. RPBE has no dispersion, so it binds large fragments too weakly, to the slab and to each other. A star marks what is adsorbed. Energies are electronic, with no zero-point energy unless they say so. PET-MAD ran with D3 dispersion. The slab is Al32Ni32, with its lowest 32 atoms held, in a cell of 0.94 nm² by 27.5 Å, with a dipole correction. Its k-mesh is 2×2 shifted for structures and 3×3 for energies, which are extrapolated from a Gaussian smearing of 0.2 eV. Each energy had a search for lower electronic states. rev-vdW-DF2's also tested for a magnet, and the other methods have spin only where it found one. In a bond or a structure the slab's atoms are marked (s) and the layer's (l), and z is from the slab's highest atom under the layer alone. Atoms count as bonded within 1.22 times the sum of their covalent radii plus 0.1 Å, and hollows of different stacking aren't told apart. Wavenumbers are with the slab held still, so by the reduced mass the stretch of a bond to one of its atoms is too low, by up to about half where that atom is much the lighter. The layer is held still too, so the stretch of a heavy atom's bond to one of its light atoms can be several times too low. The layer's copies are spectators, and whatever the equation names is added to them. Every structure has that same count, which stay whole on the slab but are arranged anew, and its energy is taken against the layer alone, as its own search arranged it, which needn't be the lowest way. What is added can squeeze the spectators into the rest of a small cell, which can cost more than on a wide face at this coverage. Only a metal atom that is added, bare or in a complex, may bond to spectators, and not if one of its ligands is their like. Any other bond to one counts as another species, and so as another step. Whether such a layer would form, or last at a process's temperature, isn't tested here. Each reactant and product is at its lowest found, in a cell of its own with the whole layer. But Ni(CH2CHCH2)(Cp)* was sought by landing the free molecule, so a lower form may lie behind a barrier. A path may pass through such a form, and the values still count from the given one.", "the_layer_alone_in_rev-vdW-DF2": {"copies_by_their_bonds": {"C to 1 Al": 4}}, "search": "The learned potential PET-MAD began 64 scans, tried tops in 64 further arrangements of the spectators, and refined the lowest. DFT tried 2 of its lowest paths, and a lower one may exist. Moves between sites, of the spectators too, are taken to be faster than the step.", "known_errors": ["Against 15 barriers of small molecules on Ru, Rh, Ir and NiAl, derived from measurements (three are those of functionals that match molecular beams, one of them RPBE), the mean absolute error was 0.41 eV (46% of the mean size) in rev-vdW-DF2, 0.50 (55%) in r²SCAN+rVV10, 0.35 (39%) in optB88-vdW and 0.16 (18%) in RPBE. On average rev-vdW-DF2 put the 7 from the gas 0.56 eV (77%) too low, the 5 splittings on the surface 0.29 eV (31%) too low and the 3 recombinations 0.28 eV (22%) too high. In rev-vdW-DF2, 29 differences between them of over 0.2 eV (0.87 on average) were 58% off, and 86% had the right sign. So rev-vdW-DF2 missed our pass mark (0.2 eV and 25%, with differences under 50% off and 85% right in sign). RPBE met it. Trends between faces are barely tested. No measured case had a halogen, a precursor or a large ligand, or was on Mo or a silicide.", "In all 26 whole reactions that were checked against tabulated enthalpies (of metal halides, carbonyls and RuO₄), all four methods put the way from the gaseous precursor to the film too far uphill, by a mean 1.6 to 1.9 eV a molecule (47% to 57% of the mean size). Their spread doesn't show this error, and how it's shared among the steps is unknown.", "That check is of clean faces. Among spectators only two values were checked, water's binding among O on Ru and CO's barrier to burning among O on Rh (with 0.44 of a layer, against the measured 0.5), and the mean absolute error was 0.18 eV (20% of the mean size) in rev-vdW-DF2, 0.33 (37%) in r²SCAN+rVV10, 0.18 (21%) in optB88-vdW and 0.27 (30%) in RPBE. These are too few for a pass.", "A lower arrangement may exist. A fragment that is no step's reactant has seldom had such a start.", "Of 161 random states and tops on covered faces, a search twice as long from another seed found one lower by over 0.1 eV for 29 (18%), by 1.12 eV at most, and only a higher one for 25. It found one for 1 of the 2 that had none.", "In 14 random cases with no spin in the narrower cells, VASP's r²SCAN+rVV10 gave the saddles' heights over their two ends within 0.008 eV of this program's on average (1.0% of their mean size), and 0.04 eV at worst."], "outcome": "The top is a saddle that was converged on DFT's forces, with a negative curvature along its mode. DFT relaxations from its two sides gave the structures before and after it. Those could stop at 0.05 eV/Å, so either may be a shelf and no true minimum. It's the highest point of a path of several stages, not all of which DFT followed.", "top_above_the_reactants_eV": {"covered": {"rev-vdW-DF2": 1.81, "r²SCAN+rVV10": 1.67, "optB88-vdW": 1.87, "RPBE": 2.97, "range": "1.30 eV, 63% of their mean size (0.20 eV without RPBE)"}}, "top_above_the_free_molecule_eV": {"covered": {"rev-vdW-DF2": 1.42, "r²SCAN+rVV10": 1.02, "optB88-vdW": 1.42, "RPBE": 4.05, "range": "3.03 eV, 153% of their mean size (0.40 eV without RPBE)", "signs": "agree"}}, "rates": {"about": "By transition-state theory, at kT/h over the highest in free energy of the top and the two sides, with no tunnelling, diffusion or count of equivalent paths. Where two fragments meet, a constant is per site, and is to be multiplied by both coverages. The adsorbate's atoms vibrate harmonically on a rigid slab, with imaginary modes and those under 50 cm⁻¹ raised to that, which understates the entropy of what is loosely bound. They leave out the layer's own vibrations and the entropy of its arrangements. The products apart have no energy here, so no rise to them is counted.", "°C": [200, 300, 400], "forward": {"rev-vdW-DF2_zero_point_change_to_the_top_eV": -0.09, "rev-vdW-DF2_prefactor_over_the_top_at_300_°C_per_s": "7.9e+11", "log10_rate_constant_per_s": {"rev-vdW-DF2": [-6.4, -3.2, -0.9], "r²SCAN+rVV10": [-5.0, -2.0, 0.1], "optB88-vdW": [-7.1, -3.7, -1.3], "RPBE": [-18.8, -13.4, -9.6], "range": [13.8, 11.4, 9.7], "range_without_RPBE": [2.1, 1.7, 1.4]}}, "from_the_gas": {"about": "Of an ideal gas that is trapped at every collision, and then either leaves or takes this step, on 15 sites a nm². It assumes a free way to where the path begins, which may be a ready hole in the layer, so the real chance may be orders of magnitude lower.", "collisions_per_site_and_s_at_10_Pa": [6300.0, 5700.0, 5300.0], "log10_chance_per_collision_if_the_way_in_is_free": {"rev-vdW-DF2": [-19.7, -17.0, -15.0], "r²SCAN+rVV10": [-15.4, -13.4, -12.0], "optB88-vdW": [-19.7, -17.0, -15.0], "RPBE": [-47.7, -40.1, -34.7], "range": [32.3, 26.7, 22.7], "range_without_RPBE": [4.3, 3.6, 3.0]}}}, "in_rev-vdW-DF2": {"apart": {"Ni(CH2CHCH2)(Cp)*": "no bond to the slab"}, "along_the_path": {"before": {"eV_against_the_top_on_the_structures_mesh": -0.67, "parting_Ni1–C5_Å": 2.15, "bonded": "Ni to 2 Al and 2 Ni; C to 1 Al (×2)"}, "top": {"eV_against_the_top_on_the_structures_mesh": 0.0, "parting_Ni1–C5_Å": 2.72, "bonded": "Ni to 2 Al and 2 Ni; C to 1 Al"}, "after": {"eV_against_the_top_on_the_structures_mesh": -0.03, "parting_Ni1–C5_Å": 3.11, "bonded": "Ni to 2 Al and 2 Ni; C to 1 Al"}}, "at_the_top": {"bonds_to_the_slab_Å": {"Ni1–Al(s)": [2.38, 2.71], "Ni1–Ni(s)": [2.44, 2.47], "C7–Al(s)": [2.06]}, "own_bonds_Å": {"C2–C5": 1.34, "C5–C7": 1.47, "Ni1–C10": 2.0, "C10–C12": 1.45, "C12–C14": 1.39, "C14–C16": 1.42, "Ni1–C18": 2.21, "C10–C18": 1.46, "C16–C18": 1.4}, "bader_charge_e": -1.15, "bader_charges_e": {"Ni1": -0.1, "C2": -0.05, "C5": -0.05, "C7": -0.58, "C10": -0.18, "C12": -0.07, "C14": -0.04, "C16": -0.03, "C18": -0.13}, "work_function_eV": {"the_layer_alone": 4.59, "with_it": 4.22}, "wavenumbers_cm-1": "24i 58 61 81 94 104 125 150 166 169 184 207 215 286 343 496 566 599 605 627 685 705 792 801 813 830 860 874 935 952 965 994 1020 1035 1052 1054 1101 1161 1225 1257 1288 1319 1326 1394 1394 1452 1593 2709 2911 2977 3014 3031 3104 3119 3131 3132 3138", "to_the_nearest_spectators_Å": ["H8–H(l) 1.90", "H9–H(l) 2.00", "H11–H(l) 2.08"]}}, "notes": ["On the clean face, the reactants are still whole on both sides of the saddle, so it only changes how they're bound.", "The two faces' tops are bound in unlike ways, so their difference includes a change of path.", "In RPBE the reactant lies above the free molecule at this structure, so barriers and rates from that state mean little there."], "run_times": ["a search for a fragment's layers with the learned potential PET-MAD (148 atoms): 3,799 s on 16 vCPUs (AMD EPYC).", "anneals by molecular dynamics, and relaxations with a learned potential, and not DFT (92 atoms): 138 s on one shared H100.", "relaxations with a learned potential, and not DFT (92 atoms): 2 s on one shared H100.", "rev-vdW-DF2 relaxation of a slab in our DFT code, 5 runs (92 atoms): 101 to 809 s each on 16 vCPUs (AMD EPYC, Intel Xeon).", "rev-vdW-DF2 single point on a slab in our DFT code, with a search for lower electronic states, 4 runs (92 to 111 atoms): 41 to 423 s each on 16 vCPUs (AMD EPYC, Intel Xeon).", "a search for a fragment's poses with the learned potential PET-MAD (83 atoms): 592 s on 16 vCPUs (AMD EPYC).", "a search for a step's saddles with the learned potential PET-MAD, 2 runs (83 to 111 atoms): 1,893 to 5,534 s each on 16 vCPUs (AMD EPYC).", "a search for a fragment's poses among spectators with the learned potential PET-MAD (111 atoms): 492 s on 16 vCPUs (AMD EPYC).", "rev-vdW-DF2 search for a saddle and its ends in our DFT code, with the learned potential PET-MAD choosing the steps (111 atoms): 473 s on 16 vCPUs (AMD EPYC).", "r²SCAN+rVV10 single point on a slab in our DFT code, with a search for lower electronic states, 2 runs (92 to 111 atoms): 105 to 189 s each on 16 vCPUs (AMD EPYC).", "optB88-vdW single point on a slab in our DFT code, with a search for lower electronic states, 2 runs (92 to 111 atoms): 46 to 86 s each on 16 vCPUs (AMD EPYC, Intel Xeon).", "RPBE single point on a slab in our DFT code, with a search for lower electronic states, 2 runs (92 to 111 atoms): 35 s each on 16 vCPUs (AMD EPYC).", "rev-vdW-DF2 force constants of an adsorbate by finite differences in our DFT code, 4 runs (111 atoms): 284 to 753 s each on 16 vCPUs (AMD EPYC, Intel Xeon)."]}